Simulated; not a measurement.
{"title": "HF turning NH₂ into NH₃, with a second HF as the proton's relay, on AlN(0001), with NH₂ on three in four of the top Al atoms and NH₃ on the rest", "sort": "an anion's removal by an acid", "process": "chemical etching, by neutral molecules or atoms in a vacuum, with no ions, light or solvent", "equation": "*Al + *NH₂ + HF(g) + HF(g) → *Al–F + HF(g) + NH₃(g)", "notation": "A star marks an atom that is bound to the rest of the solid, a dot a dangling bond, and (g) one molecule or atom in the gas.", "surface": "AlN(0001), with NH₂ on three in four of the top Al atoms and NH₃ on the rest.", "molecules": ["HF, hydrogen fluoride"], "series": [{"series": "A molecule parts over two of the surface's atoms (the etchant: HF; the surface: AlN(0001), with NH₂ on three in four of the top Al atoms and NH₃ on the rest; the atoms to which its halves are drawn: Al and NH₂)", "what_changes": "the proton's relay", "here": "HF"}, {"series": "A molecule parts over two of the surface's atoms (the etchant: HF; the proton's relay: HF; the atoms to which its halves are drawn: a cation and NH₂)", "what_changes": "the surface and its site", "here": "AlN(0001), with NH₂ on three in four of the top Al atoms and NH₃ on the rest; Al and NH₂"}], "method": {"slab": "The slab was cut from the bulk crystal, with 4 bilayers, and H on three in four of the back's N atoms, which fills its bands. The lowest 2 bilayers and those H are held. The best arrangements from annealing with the learned potential PET-MAD-S were at most 0.01 eV lower in DFT. For this record DFT relaxed all but the 57 held atoms of the slab's 144 (Al₄₈N₆₀H₃₆), in a periodic cell of 10.75 by 10.75 Å at 120° (1.00 nm²) that is 30 Å high. The cell's sides and the held atoms' places were set beforehand, with our DFT code, another plane-wave PAW code.", "dft": "Plane-wave PAW DFT in VASP 6.6.1, with a cutoff of 500 eV, the Γ point alone, Gaussian smearing of 0.01 eV and a dipole correction. Each gas is one molecule in a box, at the same cutoff. The PAW datasets are VASP's Al, F_GW_new, H_GW and N_GW_new, whose projectors are applied in real space on slabs. Structures were converged on r²SCAN+rVV10's own forces, to 0.03 eV/Å unless a doubt says otherwise, by our optimiser, in which a learned potential only chooses the next point. Each energy is then a single point from a fresh start, with its total moment held at a whole number. Where a closed shell on a slab had orbitals that polarise easily, or a narrow gap, a start with opposed moments was tried too, and a triplet if that won, if the gap was narrow or, in r²SCAN+rVV10, if one atom had filled and empty levels close together. A molecule with a small gap was tried at other total moments. Other methods began from r²SCAN+rVV10's moments, and on a slab kept an open shell's total. The lowest state is given, and that search can miss a lower one. The values in HSE06-D3(BJ), rev-vdW-DF2 and RPBE are such single points on r²SCAN+rVV10's structures, and not those methods' own minima or saddles. RPBE has no dispersion term, so can put a state that dispersion binds, as it does a large adsorbed molecule, far too high. Short launches in RPBE start each run, seed its spins, and print the charges of r²SCAN+rVV10's orbitals, which they then hold still. Their energies and forces, of which VASP can warn, aren't used. HSE06's exact exchange is on VASP's coarser grid (PRECFOCK = Fast), which by an estimate puts about 1% of such cases off by 0.02 to 0.05 eV, or over 10% of a small value.", "search": "Paths were searched with the potential PET-MAD (PET-MAD-S 1.6, learned from r²SCAN without spin), with D3(BJ) added. From 5 choices of reacting atoms it relaxed 214 poses with the bonds half made, tried to climb from 40 of them to saddles, and drove the bonds from 16 other starts, and found 16 paths, repeats included. The choices were of these sorts: over two bonded atoms; over two atoms that aren't bonded. 9 of the lowest paths were then tried in DFT. The record gives one that runs downhill from the gas if there is one, and otherwise the lowest, preferring those without side reactions. Each saddle has a negative curvature in DFT, and was followed down on both sides. A lower path, or another reaction altogether, may exist. Any barrier between the gas and the path's start wasn't searched for in DFT. Beside those counts, a second search from 40 new starts, with another learned potential, offered DFT two further paths. The lowest product was also sought by a second search, from new starts.", "zero_point_terms": "They are harmonic, from the vibrations of 17 atoms at and around the reacting bonds, with all the others held. DFT's are from central differences of 0.03 Å, which soften the turning of an X–H, so that a free H₂'s or HF's reads up to about 200i cm⁻¹. "}, "known_errors": ["This sort of step hasn't been checked against measurements. Where 17 saddles from the same search were set against experiments, mostly for small molecules on silicon and metals, r²SCAN+rVV10's energy from the gas was off by 0.38 eV on average (70% of their mean size), and too low in 16. These checks, and any counts of repeated searches, are from calculations in our DFT code, another code. The quickest 26 of 28 steps that were searched afresh in both codes had the same sort of outcome, though in one a search found only a part of the path. Their r²SCAN+rVV10 barriers and other energies differed by a mean 0.018 eV (under 2%), and by at most 0.05 eV but for two reaction energies (0.13 and 0.28 eV), whose searches probably found different products. The other 2 weren't compared.", "In a random 44 steps with a whole barrier, a harder search from another seed moved that by a mean 0.04 eV (3%), and lowered no highest saddle by over 0.05 eV, but in two it found only a barrier 0.3 or 0.5 eV (5 or 48%) higher. Of eight with a partial or stray path, it lowered one by 1.05 eV (75% of those barriers' mean). Of 11 with no barrier, it gave a saddle in one. ", "Energies are electronic ones, extrapolated to no smearing, with no zero-point, thermal or entropy terms and no spin–orbit coupling. They hold for this slab and coverage, and the slab's size wasn't varied for this case."], "doubts": ["Some of these results are doubtful; see the notes after them."], "reacting_bonds": {"mechanism_searched": "The molecule's F goes to Al. Its H goes to NH₂, which leaves as NH₃. The proton goes by way of a second HF, which takes it and gives up one of its own.", "site_and_mechanism": "over two atoms that aren't bonded", "bonds_to_form": ["Al86–F145", "F147–H146", "N119–H148"], "bonds_to_break": ["F145–H146", "F147–H148"], "bonds_free_to_break_or_stay": ["N119–Al89"]}, "outcome": "Two saddles were found on the path.", "values": [{"quantity": "barrier, for a later part of the step", "definition": "The energy of saddle 2 less that of the path's start. It's the path's largest rise from a minimum to a later saddle.", "eV": {"r²SCAN+rVV10": 1.75, "HSE06-D3(BJ)": 1.77, "rev-vdW-DF2": 1.81, "RPBE": 2.12}, "agreement": "The slab's 3 methods with dispersion span 0.06 eV, or 3% of r²SCAN+rVV10's value.", "zero_point_term_to_add_eV": {"r²SCAN+rVV10": 0.05}}, {"quantity": "saddle's energy from the gas, for a later part of the step", "definition": "The energy of saddle 2 less that of the reactants apart. It's negative where the saddle lies below the gas's level.", "eV": {"r²SCAN+rVV10": 0.01, "HSE06-D3(BJ)": 0.2, "rev-vdW-DF2": 0.21, "RPBE": 1.14}, "agreement": "The slab's 3 methods with dispersion agree on the sign, and span 0.20 eV.", "zero_point_term_to_add_eV": {"r²SCAN+rVV10": 0.27}}, {"quantity": "reverse barrier, for a part of the step", "definition": "The energy of saddle 2 less that of the path's end. It's the largest such rise on the way back from the path's end.", "eV": {"r²SCAN+rVV10": 0.72, "HSE06-D3(BJ)": 0.6, "rev-vdW-DF2": 0.63, "RPBE": 0.45}, "agreement": "The slab's 3 methods with dispersion span 0.12 eV, or 17% of r²SCAN+rVV10's value.", "zero_point_term_to_add_eV": {"r²SCAN+rVV10": -0.02}}, {"quantity": "adsorption energy", "definition": "The energy of the adsorbed complex less that of the reactants apart. It's negative where the gas binds, before it reacts. Only places near the reacting sites were searched.", "eV": {"r²SCAN+rVV10": -0.61, "HSE06-D3(BJ)": -0.5, "rev-vdW-DF2": -0.52, "RPBE": -0.13}, "agreement": "The slab's 3 methods with dispersion agree on the sign, and span 0.11 eV, or 18% of r²SCAN+rVV10's value. RPBE, without dispersion, has the same sign as r²SCAN+rVV10.", "zero_point_term_to_add_eV": {"r²SCAN+rVV10": 0.13}}, {"quantity": "reaction energy", "definition": "The energy of the products apart less that of the reactants apart. It's negative where the step releases energy. The surface after was relaxed from this path's end, and may not be in its lowest form.", "eV": {"r²SCAN+rVV10": -1.71, "HSE06-D3(BJ)": -1.56, "rev-vdW-DF2": -1.66, "RPBE": -1.94}, "agreement": "The slab's 3 methods with dispersion agree on the sign, and span 0.15 eV, or 9% of r²SCAN+rVV10's value. RPBE, without dispersion, has the same sign as r²SCAN+rVV10.", "zero_point_term_to_add_eV": {"r²SCAN+rVV10": 0.01}}, {"quantity": "reaction energy before anything leaves", "definition": "The energy of the path's end less that of the reactants apart.", "eV": {"r²SCAN+rVV10": -0.71, "HSE06-D3(BJ)": -0.39, "rev-vdW-DF2": -0.42, "RPBE": 0.68}, "agreement": "The slab's 3 methods with dispersion agree on the sign, and span 0.32 eV, or 45% of r²SCAN+rVV10's value. RPBE, without dispersion, has the opposite sign to r²SCAN+rVV10.", "zero_point_term_to_add_eV": {"r²SCAN+rVV10": 0.29}}, {"quantity": "desorption energy of what leaves", "definition": "The energy of the products apart less that of the path's end. It includes the surface's relaxation afterwards, and no barrier to it was searched for.", "eV": {"r²SCAN+rVV10": -1.01, "HSE06-D3(BJ)": -1.16, "rev-vdW-DF2": -1.24, "RPBE": -2.63}, "agreement": "The slab's 3 methods with dispersion agree on the sign, and span 0.23 eV, or 23% of r²SCAN+rVV10's value. RPBE, without dispersion, has the same sign as r²SCAN+rVV10.", "zero_point_term_to_add_eV": {"r²SCAN+rVV10": -0.28}}], "notes": ["No rate is given, since the barrier or the vibrations that were calculated don't support one."], "states": {"about": "All of these are r²SCAN+rVV10's, unless a key names another method. An atom's number is its place in the cell, and a bonded neighbour is any atom within about 1.3 times the sum of the covalent radii, which at a saddle can be a mere contact. Energies count from the surface before the step, with any arriving gas far away. An imaginary wavenumber is from DFT's curvature along a direction that the optimiser's model gave, so its size is roughly a lower limit. Stiff vibrations are the harmonic ones above 1300 cm⁻¹, of the atoms around the reacting bonds alone. A slab's gap and edges are those of the whole thin slab at its k-points, surface states and underside included, so they aren't the material's own. Where a molecule has no bound empty level, its LUMO is a state of its box. The dipole is the whole cell's, and is positive where its positive end is on top. Bader's charges are from VASP's smooth valence density, in basins that critic2 found, and in tests lay up to 0.23 e from those of our DFT code (about 6% of Si's, and 10% of H's). ", "in_order": [{"state": "the surface before the step", "is": "a minimum", "lengths_Å": {"N119–Al89": 1.85}, "stiff_vibrations_per_cm": [1516, 1608, 3388, 3487, 3518, 3577], "bonded_neighbours_Å": {"Al86": "N110 1.86, N77 1.89, N73 1.89, N74 1.90", "Al89": "N119 1.85, N77 1.89, N79 1.90, N76 1.90", "N119": "H121 1.01, H120 1.01, Al89 1.85"}, "bader_charges_e": {"Al86": 2.41, "Al89": 2.41, "N119": -1.6}, "gap_eV": {"r²SCAN+rVV10": 2.83, "HSE06-D3(BJ)": 3.41}, "band_edges_from_the_vacuum_eV": {"r²SCAN+rVV10": {"highest_filled": -5.24, "lowest_empty": -2.41}, "HSE06-D3(BJ)": {"highest_filled": -5.89, "lowest_empty": -2.48}}, "dipole_e_Å": -0.87}, {"state": "the first arriving gas", "is": "a molecule of HF", "lengths_Å": {"F145–H146": 0.92}, "stiff_vibrations_per_cm": [4055], "bonded_neighbours_Å": {"F145": "H146 0.92", "H146": "F145 0.92"}, "bader_charges_e": {"F145": -0.77, "H146": 0.77}, "homo_lumo_gap_eV": {"r²SCAN+rVV10": 9.72, "HSE06-D3(BJ)": 10.73}}, {"state": "the second arriving gas", "is": "a molecule of HF", "lengths_Å": {"F147–H148": 0.92}, "stiff_vibrations_per_cm": [4055], "bonded_neighbours_Å": {"F147": "H148 0.92", "H148": "F147 0.92"}, "bader_charges_e": {"F147": -0.77, "H148": 0.77}, "homo_lumo_gap_eV": {"r²SCAN+rVV10": 9.72, "HSE06-D3(BJ)": 10.73}}, {"state": "the adsorbed complex", "is": "a minimum off the path, the lowest that was found with the gas whole, which may lie at another site", "energy_eV": -0.61, "lengths_Å": {"F147–H146": 1.7, "F145–H146": 0.94, "F147–H148": 0.94, "H148–N122": 1.95, "H148–H125": 1.84}, "stiff_vibrations_per_cm": [1531, 1607, 3462, 3504, 3546, 3587, 3606, 3725], "bonded_neighbours_Å": {"N122": "H123 1.03, H125 1.05, H124 1.06, Al90 1.95", "H125": "N122 1.05", "F145": "H146 0.94", "H146": "F145 0.94", "F147": "H148 0.94", "H148": "F147 0.94"}, "bader_charges_e": {"N122": -1.63, "H125": 0.51, "F145": -0.81, "H146": 0.79, "F147": -0.83, "H148": 0.81, "sum over the atoms from the gas": -0.05}, "gap_eV": {"r²SCAN+rVV10": 2.76, "HSE06-D3(BJ)": 3.34}, "dipole_e_Å": -1.22}, {"state": "the path's start", "is": "a minimum", "energy_eV": -1.74, "lengths_Å": {"Al86–F145": 4.58, "F147–H146": 1.33, "N119–H148": 1.04, "F145–H146": 1.02, "F147–H148": 1.62, "N119–Al89": 1.91}, "bonded_neighbours_Å": {"Al86": "N110 1.83, N77 1.90, N74 1.90, N73 1.90", "Al89": "N77 1.86, N76 1.87, N79 1.88, N119 1.91", "N119": "H121 1.03, H120 1.03, H148 1.04, Al89 1.91", "F145": "H146 1.02", "H146": "F145 1.02", "F147": "none", "H148": "N119 1.04"}, "bader_charges_e": {"Al86": 2.41, "Al89": 2.41, "N119": -1.57, "F145": -0.82, "H146": 0.76, "F147": -0.81, "H148": 0.54, "sum over the atoms from the gas": -0.34}, "gap_eV": {"r²SCAN+rVV10": 2.42, "HSE06-D3(BJ)": 3.0}, "dipole_e_Å": -1.69}, {"state": "saddle 1", "is": "a saddle", "energy_eV": -1.63, "lengths_Å": {"Al86–F145": 4.39, "F147–H146": 1.17, "N119–H148": 1.02, "F145–H146": 1.11, "F147–H148": 2.28, "N119–Al89": 1.93}, "angles_deg": {"H146–F145–Al86": 110, "F145–H146–F147": 168, "H148–F147–H146": 56, "F147–H148–N119": 146, "Al89–N119–H148": 126}, "bonded_neighbours_Å": {"Al86": "N110 1.82, N74 1.90, N77 1.90, N73 1.91", "Al89": "N77 1.86, N76 1.86, N79 1.88, N119 1.93", "N119": "H148 1.02, H121 1.03, H120 1.05, Al89 1.93", "F145": "H146 1.11", "H146": "F145 1.11, F147 1.17", "F147": "H146 1.17", "H148": "N119 1.02"}, "bader_charges_e": {"Al86": 2.41, "Al89": 2.41, "N119": -1.55, "F145": -0.81, "H146": 0.74, "F147": -0.81, "H148": 0.52}, "gap_eV": {"r²SCAN+rVV10": 2.35, "HSE06-D3(BJ)": 2.91}, "dipole_e_Å": -1.72}, {"state": "intermediate 1", "is": "a minimum", "energy_eV": -1.69, "lengths_Å": {"Al86–F145": 4.26, "F147–H146": 1.01, "N119–H148": 1.05, "F145–H146": 1.35, "F147–H148": 3.08, "N119–Al89": 1.92}}, {"state": "saddle 2", "is": "a saddle", "energy_eV": 0.01, "lengths_Å": {"Al86–F145": 2.94, "F147–H146": 0.98, "N119–H148": 1.01, "F145–H146": 1.4, "F147–H148": 2.38, "N119–Al89": 1.93}, "angles_deg": {"H146–F145–Al86": 154, "F145–H146–F147": 169, "H148–F147–H146": 47, "F147–H148–N119": 175, "Al89–N119–H148": 114}, "bonded_neighbours_Å": {"Al86": "N110 1.83, N74 1.91, N77 1.91, N73 1.91", "Al89": "N77 1.88, N76 1.88, N79 1.91, N119 1.93", "N119": "H148 1.01, H121 1.02, H120 1.05, Al89 1.93", "F145": "none", "H146": "F147 0.98", "F147": "H146 0.98", "H148": "N119 1.01"}, "bader_charges_e": {"Al86": 2.41, "Al89": 2.41, "N119": -1.56, "F145": -0.84, "H146": 0.76, "F147": -0.82, "H148": 0.5}, "gap_eV": {"r²SCAN+rVV10": 2.52, "HSE06-D3(BJ)": 3.1}, "dipole_e_Å": -1.3}, {"state": "the path's end", "is": "a minimum", "energy_eV": -0.71, "lengths_Å": {"Al86–F145": 2.23, "F147–H146": 0.97, "N119–H148": 1.01, "F145–H146": 1.49, "F147–H148": 1.93, "N119–Al89": 1.99}, "bonded_neighbours_Å": {"Al86": "N110 1.85, N77 1.92, N73 1.92, N74 1.94, F145 2.23", "Al89": "N77 1.89, N76 1.89, N79 1.96, N119 1.99, F145 2.00", "N119": "H148 1.01, H121 1.02, H120 1.06, Al89 1.99", "F145": "Al89 2.00, Al85 2.08, Al86 2.23", "H146": "F147 0.97", "F147": "H146 0.97", "H148": "N119 1.01"}, "bader_charges_e": {"Al86": 2.43, "Al89": 2.44, "N119": -1.52, "F145": -0.91, "H146": 0.78, "F147": -0.82, "H148": 0.45}, "gap_eV": {"r²SCAN+rVV10": 2.91, "HSE06-D3(BJ)": 3.49}, "dipole_e_Å": -0.84, "other_bonds_since_the_reactants": "Al85–F145 and Al89–F145 formed"}, {"state": "the surface after the step", "is": "a minimum", "lengths_Å": {"Al86–F145": 3.51}, "stiff_vibrations_per_cm": [1549, 3500, 3586], "bonded_neighbours_Å": {"Al86": "N110 1.85, N74 1.89, N77 1.90, N73 1.90", "Al89": "F145 1.72, N77 1.87, N79 1.88, N76 1.88", "F145": "Al89 1.72"}, "bader_charges_e": {"Al86": 2.41, "Al89": 2.43, "F145": -0.88}, "gap_eV": {"r²SCAN+rVV10": 2.64, "HSE06-D3(BJ)": 3.24}, "band_edges_from_the_vacuum_eV": {"r²SCAN+rVV10": {"highest_filled": -5.42, "lowest_empty": -2.78}, "HSE06-D3(BJ)": {"highest_filled": -6.05, "lowest_empty": -2.81}}, "dipole_e_Å": -1.08, "other_bonds_since_the_reactants": "Al89–F145 formed"}, {"state": "the first leaving gas", "is": "a molecule of HF", "lengths_Å": {"F147–H146": 0.92}, "stiff_vibrations_per_cm": [4060], "bonded_neighbours_Å": {"H146": "F147 0.92", "F147": "H146 0.92"}, "bader_charges_e": {"H146": 0.78, "F147": -0.77}, "homo_lumo_gap_eV": {"r²SCAN+rVV10": 9.71, "HSE06-D3(BJ)": 10.73}}, {"state": "the second leaving gas", "is": "a molecule of NH₃", "lengths_Å": {"N119–H148": 1.01}, "stiff_vibrations_per_cm": [1662, 1662, 3443, 3565, 3565], "bonded_neighbours_Å": {"N119": "H148 1.01, H120 1.01, H121 1.01", "H148": "N119 1.01"}, "bader_charges_e": {"N119": -1.2, "H148": 0.39}, "homo_lumo_gap_eV": {"r²SCAN+rVV10": 6.21, "HSE06-D3(BJ)": 6.76}}]}, "structures": {"about": "Positions in Å of the reacting groups and the atoms that hold them, with the vacuum along +z. The minima and saddles are r²SCAN+rVV10's. The slab is periodic in its plane, so two bonded atoms may be printed a cell apart.", "the path's start": "N73 -1.79 6.21 14.44; N74 -1.79 9.30 14.43; N76 0.89 4.65 14.46; N77 0.89 7.76 14.44; N79 3.59 6.21 14.44; Al85 -0.91 4.65 15.00; Al86 -0.89 7.76 15.08; Al89 1.79 6.21 14.96; N110 -0.91 7.76 16.91; N119 1.96 6.26 16.87; H120 1.98 7.26 17.13; H121 2.88 5.83 17.05; F145 0.77 7.34 19.32; H146 0.73 6.33 19.25; F147 0.72 5.05 18.87; H148 1.33 5.78 17.55", "saddle 1": "N73 -1.79 6.21 14.44; N74 -1.79 9.31 14.43; N76 0.88 4.65 14.46; N77 0.89 7.76 14.44; N79 3.59 6.21 14.45; Al85 -0.91 4.65 15.01; Al86 -0.89 7.77 15.08; Al89 1.78 6.20 14.97; N110 -0.89 7.85 16.90; N119 1.91 6.28 16.89; H120 2.03 7.30 17.07; H121 2.77 5.78 17.13; F145 0.30 6.64 19.16; H146 0.40 5.54 19.23; F147 0.55 4.39 19.05; H148 1.19 5.99 17.55", "saddle 2": "N73 -1.78 6.21 14.49; N74 -1.80 9.32 14.41; N76 0.87 4.67 14.51; N77 0.89 7.74 14.48; N79 3.61 6.21 14.43; Al85 -0.94 4.64 15.09; Al86 -0.91 7.79 15.12; Al89 1.81 6.21 15.06; N110 -0.99 8.18 16.90; N119 2.42 6.42 16.88; H120 2.30 7.46 17.03; H121 3.37 6.07 16.97; F145 0.15 5.99 17.19; H146 0.29 5.52 18.50; F147 0.52 5.09 19.35; H148 1.83 5.98 17.57", "the path's end": "N73 -1.81 6.22 14.46; N74 -1.79 9.30 14.44; N76 0.90 4.63 14.43; N77 0.90 7.77 14.46; N79 3.56 6.21 14.47; Al85 -0.89 4.69 15.11; Al86 -0.88 7.74 15.17; Al89 1.71 6.20 15.11; N110 -1.04 8.16 16.96; N119 2.38 6.40 16.98; H120 2.29 7.45 17.05; H121 3.34 6.05 17.03; F145 0.10 6.09 16.29; H146 0.11 6.02 17.78; F147 0.20 5.96 18.74; H148 1.88 6.03 17.78"}, "notes_on_the_results": {"doubts": ["The slab is undoped, so the field of the crystal's spontaneous polarisation isn't screened by carriers. Its lowest empty level lies at its back, which narrows its gap and can take an adsorbate's electron.", "At the path's start F147–H148 parted already. No saddle was located for that, and one may lie higher.", "What leaves is still bonded at the path's end (Al89–N119), yet its leaving costs little or nothing. The surface's rearrangement afterwards probably hides that cost, so the desorption energy and the largest rise may be far too low."]}, "run_times": ["search for the step's paths with the learned potential PET-MAD and D3(BJ) (148 atoms): 10,261 s on 16 vCPUs (AMD EPYC).", "starts for a second search with the learned potential PET-MAD and D3(BJ) (148 atoms): 554 s on 8 vCPUs (AMD EPYC).", "searches for saddles and their ends with a learned potential, and not DFT (148 atoms): 113 s on one shared H100.", "single points on a second search's paths with the learned potential PET-MAD and D3(BJ) (148 atoms): 300 s on 4 vCPUs (AMD EPYC).", "r²SCAN+rVV10 relaxation in VASP, with the learned potential PET-MAD choosing the steps, 13 runs (142 to 148 atoms): 190 to 536 s each on 32 vCPUs (AMD EPYC, Intel Xeon).", "r²SCAN+rVV10 single point in VASP, after a rough start in RPBE, 18 runs (142 to 148 atoms): 177 to 420 s each on 32 vCPUs (AMD EPYC, Intel Xeon).", "r²SCAN+rVV10 relaxation of a molecule in VASP, with the learned potential PET-MAD choosing the steps, 4 runs (2 to 4 atoms): 36 to 112 s each on 8 vCPUs (AMD EPYC, Intel Xeon).", "r²SCAN+rVV10 single point of a molecule in VASP, after a rough start in RPBE, 4 runs (2 to 4 atoms): 81 to 104 s each on 8 vCPUs (AMD EPYC, Intel Xeon).", "r²SCAN+rVV10 search for saddles and their ends in VASP, with the learned potential PET-MAD choosing the steps (148 atoms): 10,501 s on 32 vCPUs (AMD EPYC).", "search for the lowest product with the learned potential PET-MAD and D3(BJ), 2 runs (146 to 148 atoms): 493 to 548 s each on 16 vCPUs (AMD EPYC).", "first guesses at the step's saddles with the learned potential PET-MAD and D3(BJ) (146 atoms): 732 s on 16 vCPUs (AMD EPYC).", "relaxations with a learned potential, and not DFT (142 atoms): 30 s on one shared H100.", "checks of the proposed structures with the learned potential PET-MAD and D3(BJ) (146 atoms): 32 s on 8 vCPUs (Intel Xeon).", "relaxations with the learned potential PET-MAD and D3(BJ) (142 atoms): 46 s on 8 vCPUs (Intel Xeon).", "rev-vdW-DF2 single point in VASP, after a rough start in RPBE, 8 runs (142 to 148 atoms): 179 to 264 s each on 16 vCPUs (AMD EPYC, Intel Xeon).", "RPBE single point in VASP, after a rough start in RPBE, 8 runs (142 to 148 atoms): 99 to 193 s each on 16 vCPUs (AMD EPYC).", "HSE06-D3(BJ) single point in VASP, after a rough start in RPBE, 8 runs (142 to 148 atoms): 279 to 922 s each on 32 vCPUs (AMD EPYC).", "rev-vdW-DF2 single point of a molecule in VASP, after a rough start in RPBE, 3 runs (2 to 4 atoms): 33 to 34 s each on 8 vCPUs (AMD EPYC).", "RPBE single point of a molecule in VASP, after a rough start in RPBE, 3 runs (2 to 4 atoms): 18 to 20 s each on 8 vCPUs (AMD EPYC).", "HSE06-D3(BJ) single point of a molecule in VASP, after a rough start in RPBE, 3 runs (2 to 4 atoms): 27 to 30 s each on 8 vCPUs (AMD EPYC).", "r²SCAN+rVV10 force constants by finite differences in VASP, 7 runs (142 to 148 atoms): 4,127 to 10,158 s each on 32 vCPUs (AMD EPYC, Intel Xeon).", "r²SCAN+rVV10 force constants by finite differences in VASP, 3 runs (2 to 4 atoms): 263 to 451 s each on 8 vCPUs (AMD EPYC)."]}